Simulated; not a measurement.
{"formula": "Ca8ZnCo3Si8O28", "space_group": "P-4", "property": "magnetic ground state among collinear orders", "method": {"name": "r²SCAN+U (U = 2.3 eV on Co)", "program": "dft", "known_error": "On oxides and halides with a U in our tests, it told rightly whether a magnet has a net moment or is an antiferromagnet in 158 of 184, missed measured ordered moments by 0.3 μB on average, and gave an order to 10 of 11 that really have none. Its competing phases and elements may have used any of our builds. Put on one zero, their energies agreed within 0.13 meV per atom in nine of ten, but about one magnetic run in fifty ended in another state."}, "notes": ["The moments are spins alone, and a site's is that within a sphere whose radius is about 0.4 of its atom's shortest bond.", "A label such as Co1 counts that element's sites, in the structure's order.", "In our tests on oxides, the gap in r²SCAN with a U missed measured ones by 0.5 eV on average, and was about as often too wide as too narrow."], "caution": "Some of these results are doubtful; see the notes after them.", "values": {"magnetic_order": "ferrimagnetic", "kind_of_order_is_decided_in_this_method": false, "net_moment_μB_per_formula_unit": 3.0, "magnetisation_T": 0.057, "site_moments_μB": {"Co1": -2.5, "Co2": 2.5, "O1": 0.04, "O4": 0.04, "O7": -0.04}, "list_of_orders": [{"order": "the ground state's order (spins opposed in none of the Co1–Co1 pairs at 5.00 Å and all of the Co1–Co2 pairs at 5.53 Å)", "energy_meV_per_magnetic_atom": -2.3}, {"order": "spins opposed in all of the Co1–Co1 pairs at 5.00 Å and all of the Co1–Co2 pairs at 5.53 Å", "energy_meV_per_magnetic_atom": -2.2}, {"order": "spins opposed in none of the Co1–Co1 pairs at 5.00 Å and half of the Co1–Co2 pairs at 5.53 Å", "energy_meV_per_magnetic_atom": -1.1}, {"order": "parallel spins", "energy_meV_per_magnetic_atom": 0}]}, "structure": {"cell": {"a": 11.067, "c": 5.001}, "sites": [["Ca", "4h", 0.0811, 0.2497, 0.4976], ["Ca", "4h", 0.2502, 0.5813, 0.5005], ["Zn", "1a", 0, 0, 0], ["Co", "1c", 0.5, 0.5, 0], ["Co", "2g", 0, 0.5, -0.0007], ["Si", "4h", 0.109, 0.7507, 0.0675], ["Si", "4h", 0.2499, 0.3907, 0.9297], ["O", "4h", 0.0518, 0.6347, 0.2223], ["O", "4h", 0.0515, 0.8668, 0.221], ["O", "4h", 0.1079, 0.75, 0.748], ["O", "4h", 0.1342, 0.4481, 0.7747], ["O", "4h", 0.2491, 0.2497, 0.8155], ["O", "4h", 0.25, 0.3931, 0.249], ["O", "4h", 0.3663, 0.4469, 0.7749]], "relaxed_in": "r²SCAN+U (U = 2.3 eV on Co)", "starting_structure": "a calculated one from the Materials Project"}, "ground_state": {"method": "r²SCAN+U", "program": "dft", "energy_above_hull_meV_per_atom": 13}, "notes_on_the_results": {"notes": ["By their coarse meshes of k-points, the list's energies can be several meV off.", "The magnetic order is undecided, since the lowest states are too close to rank with confidence. One of them has opposed spins and no net moment, and the values are for another. Spins are parallel out to 5.00 Å, and opposed in all of the Co1–Co2 pairs at 5.53 Å and in all at 7.46 Å.", "This is the lowest state found from seven collinear starts. The list's distances and energies, per Co, are from rougher runs with fewer k-points, on the structure relaxed from parallel spins. With the full k-points, and relaxed only where that promised a gain, this state lies 2.2 meV per Co below parallel spins. Relaxing this order promised next to no gain, so its structure is the one to which the parallel start relaxed. The list leaves out further states, from −1.1 up.", "The electrons with a U may settle in several states, and this is the lowest that a search found in this cell."]}}